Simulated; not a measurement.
{"material": "amorphous Si₀.₆Al₀.₄O₁.₈ on 4H-SiC", "family": "amorphous insulators on GaN and silicon carbide", "design": {"channel": "4H-SiC", "host": "Si", "guest": "Al", "share": 0.4, "nitrogen": 0}, "what": "one periodic stack of amorphous Si₀.₆Al₀.₄O₁.₈ and 4H-SiC(0001), with two interfaces", "formula": "Al16C120H24O84Si144", "method": "Quenched from the melt with the learned potential PET-MAD, and partly relaxed in r²SCAN with the channel's inner planes held. The barriers use this stack's line-up, HSE06 edges for the channel, and dielectric-dependent PBE0 edges for the vibrating glass. The channel is two mirrored halves, whose backs are capped with hydrogen and face each other across a gap.", "check_against_measurements": {"summary": "Barriers for holes were compared with 18 photoemission values from three groups, mostly of simple oxides on GaN. A change of insulator within one group's values was 0.63 eV off, against 1.03 eV for predicting no change, but among the metal oxides alone it was hardly better than predicting no change. Barriers for electrons failed the same check (1.6 eV off, no better than no change), and oxynitrides, the interface's own dipole and the other properties are unchecked.", "properties": {"barrier for holes": {"bar": "missed, with an error in a change of 0.63 eV, where 0.5 was allowed and predicting no change gives 1.03", "least_change_taken_as_resolved": "0.65 eV"}}, "failed": {"barrier for electrons": "an error in a change of 1.63 eV, against a bar of 0.50 and 1.60 for predicting no change"}}, "known_limit": "Against 12 measured cases on GaN and SiC, ten of this method's conduction edges were within about 0.8 eV, as often high as low. MgO's was about 3 eV too low, and that of an oxide of Al and Ti 1.5 eV too high. So a change in the barrier for electrons between insulators was no better than predicting none.", "caveats": ["By our own rule, a cell is partly crystallised if its cations' strongest Bragg peak is over half a perfect crystal's. Glassy ones have 0.15 to 0.4 of it, and some lie between.", "The hybrid's gaps of these glasses can miss those of real films by about 2 eV either way. Silica's is 9.9 eV against a measured 8.9 (Afanas'ev and Stesmans, 2000), and MgO's barriers on GaN are 2.3 eV for holes and 0.1 for electrons, against a measured 1.2 and 2.8 (Supardan and colleagues, 2019)."], "against_photoemission": "This very pair wasn't compared. In the check's SiO₂ on 4H-SiC, the insulator's conduction edge over the channel's valence edge is 0.13 eV above one group's measured value, and the barrier for holes is 0.88 eV above one group's measured value. This design may miss by another amount.", "quench_ps": 13.8, "partly_crystallised": false, "strongest_bragg_peak_of_the_cations": 0.254, "barriers_ev": {"electrons": 1.55, "holes": 4.018}, "r2scan_gap_at_one_k_point_ev": 3.119, "largest_force_left_ev_angstrom": 0.039, "structure_from_learned_potential": {"lattice_angstrom": [[9.228, 5.328, 0.0], [-9.228, 5.328, 0.0], [0.0, 0.0, 48.095]], "sites_fractional": [["Si", 0.0093, 0.5101, 0.5703], ["Si", 0.1696, 0.8354, 0.5696], ["Si", 0.002, 0.9996, 0.571], ["Si", 0.1628, 0.3344, 0.5723], ["Si", 0.3368, 0.6705, 0.5693], ["Si", 0.3354, 0.1741, 0.5701], ["Si", 0.5071, 0.5038, 0.571], ["Si", 0.6724, 0.8401, 0.5698], ["Si", 0.5005, 0.0018, 0.5694], ["Si", 0.6672, 0.3314, 0.5681], ["Si", 0.8351, 0.668, 0.5704], ["Si", 0.8335, 0.1694, 0.5684], ["C", 0.1711, 0.6713, 0.5554], ["C", 0.334, 0.0049, 0.5573], ["C", 0.1667, 0.1696, 0.558], ["C", 0.335, 0.4996, 0.5589], ["C", 0.5027, 0.8363, 0.5567], ["C", 0.5025, 0.336, 0.5562], ["C", 0.6699, 0.671, 0.5569], ["C", 0.8393, 0.0051, 0.5564], ["C", 0.6666, 0.1665, 0.5557], ["C", 0.8365, 0.5008, 0.5573], ["C", 0.0018, 0.8342, 0.5573], ["C", 0.0014, 0.3387, 0.5573], ["Si", 0.1671, 0.6673, 0.517], ["Si", 0.3332, 0.0008, 0.5177], ["Si", 0.1663, 0.1673, 0.5181], ["Si", 0.3335, 0.4995, 0.5184], ["Si", 0.5003, 0.8337, 0.5175], ["Si", 0.5001, 0.3338, 0.5173], ["Si", 0.667, 0.6673, 0.5178], ["Si", 0.8348, 0.0007, 0.5174], ["Si", 0.6665, 0.1665, 0.5169], ["Si", 0.8341, 0.5002, 0.5176], ["Si", 1.0, 0.8334, 0.5178], ["Si", 0.0006, 0.3346, 0.5177], ["C", 0.1667, 0.5, 0.5045], ["C", 0.3333, 0.8333, 0.5045], ["C", 0.1667, 1.0, 0.5045], ["C", 0.3333, 0.3333, 0.5045], ["C", 0.5, 0.6667, 0.5045], ["C", 0.5, 0.1667, 0.5045], ["C", 0.6667, 0.5, 0.5045], ["C", 0.8333, 0.8333, 0.5045], ["C", 0.6667, 1.0, 0.5045], ["C", 0.8333, 0.3333, 0.5045], ["C", 0.0, 0.6667, 0.5045], ["C", 0.0, 0.1667, 0.5045], ["Si", 0.1667, 0.5, 0.4651], ["Si", 0.3333, 0.8333, 0.4651], ["Si", 0.1667, 1.0, 0.4651], ["Si", 0.3333, 0.3333, 0.4651], ["Si", 0.5, 0.6667, 0.4651], ["Si", 0.5, 0.1667, 0.4651], ["Si", 0.6667, 0.5, 0.4651], ["Si", 0.8333, 0.8333, 0.4651], ["Si", 0.6667, 1.0, 0.4651], ["Si", 0.8333, 0.3333, 0.4651], ["Si", 0.0, 0.6667, 0.4651], ["Si", 0.0, 0.1667, 0.4651], ["C", 0.1667, 0.6667, 0.452], ["C", 0.3333, 0.0, 0.452], ["C", 0.1667, 0.1667, 0.452], ["C", 0.3333, 0.5, 0.452], ["C", 0.5, 0.8333, 0.452], ["C", 0.5, 0.3333, 0.452], ["C", 0.6667, 0.6667, 0.452], ["C", 0.8333, 0.0, 0.452], ["C", 0.6667, 0.1667, 0.452], ["C", 0.8333, 0.5, 0.452], ["C", 0.0, 0.8333, 0.452], ["C", 0.0, 0.3333, 0.452], ["Si", 0.1667, 0.6667, 0.4127], ["Si", 0.3333, 0.0, 0.4127], ["Si", 0.1667, 0.1667, 0.4127], ["Si", 0.3333, 0.5, 0.4127], ["Si", 0.5, 0.8333, 0.4127], ["Si", 0.5, 0.3333, 0.4127], ["Si", 0.6667, 0.6667, 0.4127], ["Si", 0.8333, 0.0, 0.4127], ["Si", 0.6667, 0.1667, 0.4127], ["Si", 0.8333, 0.5, 0.4127], ["Si", 0.0, 0.8333, 0.4127], ["Si", 0.0, 0.3333, 0.4127], ["C", 1.0, 0.5, 0.3998], ["C", 0.1667, 0.8333, 0.3998], ["C", 0.0, 0.0, 0.3998], ["C", 0.1667, 0.3333, 0.3998], ["C", 0.3333, 0.6667, 0.3998], ["C", 0.3333, 0.1667, 0.3998], ["C", 0.5, 0.5, 0.3998], ["C", 0.6667, 0.8333, 0.3998], ["C", 0.5, 1.0, 0.3998], ["C", 0.6667, 0.3333, 0.3998], ["C", 0.8333, 0.6667, 0.3998], ["C", 0.8333, 0.1667, 0.3998], ["Si", 1.0, 0.5, 0.3604], ["Si", 0.1667, 0.8333, 0.3604], ["Si", 0.0, 0.0, 0.3604], ["Si", 0.1667, 0.3333, 0.3604], ["Si", 0.3333, 0.6667, 0.3604], ["Si", 0.3333, 0.1667, 0.3604], ["Si", 0.5, 0.5, 0.3604], ["Si", 0.6667, 0.8333, 0.3604], ["Si", 0.5, 1.0, 0.3604], ["Si", 0.6667, 0.3333, 0.3604], ["Si", 0.8333, 0.6667, 0.3604], ["Si", 0.8333, 0.1667, 0.3604], ["C", 0.1667, 0.6667, 0.3473], ["C", 0.3333, 0.0, 0.3473], ["C", 0.1667, 0.1667, 0.3473], ["C", 0.3333, 0.5, 0.3473], ["C", 0.5, 0.8333, 0.3473], ["C", 0.5, 0.3333, 0.3473], ["C", 0.6667, 0.6667, 0.3473], ["C", 0.8333, 0.0, 0.3473], ["C", 0.6667, 0.1667, 0.3473], ["C", 0.8333, 0.5, 0.3473], ["C", 0.0, 0.8333, 0.3473], ["C", 0.0, 0.3333, 0.3473], ["H", 0.1667, 0.6667, 0.325], ["H", 0.3333, 0.0, 0.325], ["H", 0.1667, 0.1667, 0.325], ["H", 0.3333, 0.5, 0.325], ["H", 0.5, 0.8333, 0.325], ["H", 0.5, 0.3333, 0.325], ["H", 0.6667, 0.6667, 0.325], ["H", 0.8333, 0.0, 0.325], ["H", 0.6667, 0.1667, 0.325], ["H", 0.8333, 0.5, 0.325], ["H", 0.0, 0.8333, 0.325], ["H", 0.0, 0.3333, 0.325], ["Si", 0.9972, 0.5022, 0.0002], ["Si", 0.1671, 0.8401, 0.9998], ["Si", 0.9973, 0.0038, 0.9992], ["Si", 0.1644, 0.3359, 0.001], ["Si", 0.3271, 0.6644, 0.9993], ["Si", 0.332, 0.1692, 0.0007], ["Si", 0.5064, 0.5045, 0.9983], ["Si", 0.6641, 0.8408, 0.9999], ["Si", 0.4929, 0.0046, 0.9988], ["Si", 0.6663, 0.3333, 0.0007], ["Si", 0.8311, 0.6738, 0.9999], ["Si", 0.8323, 0.1723, 0.0021], ["C", 0.1638, 0.6693, 0.0124], ["C", 0.3311, 0.0031, 0.0143], ["C", 0.1645, 0.1693, 0.0127], ["C", 0.336, 0.5022, 0.0122], ["C", 0.4938, 0.8349, 0.0112], ["C", 0.4999, 0.3365, 0.0127], ["C", 0.6651, 0.6731, 0.0129], ["C", 0.8314, 0.0026, 0.0138], ["C", 0.6619, 0.1653, 0.0136], ["C", 0.8328, 0.505, 0.0126], ["C", 0.9995, 0.8376, 0.0124], ["C", 0.9998, 0.3391, 0.0143], ["Si", 0.1661, 0.6671, 0.0521], ["Si", 0.3333, 0.0005, 0.0527], ["Si", 0.1661, 0.1669, 0.0522], ["Si", 0.3345, 0.5006, 0.052], ["Si", 0.4988, 0.8336, 0.0517], ["Si", 0.4998, 0.334, 0.0521], ["Si", 0.6662, 0.6679, 0.0522], ["Si", 0.833, 0.9999, 0.0526], ["Si", 0.665, 0.1657, 0.0525], ["Si", 0.8337, 0.501, 0.0522], ["Si", 1.0, 0.8342, 0.052], ["Si", 0.0001, 0.3346, 0.0529], ["C", 0.1667, 0.5, 0.0653], ["C", 0.3333, 0.8333, 0.0653], ["C", 0.1667, 1.0, 0.0653], ["C", 0.3333, 0.3333, 0.0653], ["C", 0.5, 0.6667, 0.0653], ["C", 0.5, 0.1667, 0.0653], ["C", 0.6667, 0.5, 0.0653], ["C", 0.8333, 0.8333, 0.0653], ["C", 0.6667, 1.0, 0.0653], ["C", 0.8333, 0.3333, 0.0653], ["C", 0.0, 0.6667, 0.0653], ["C", 0.0, 0.1667, 0.0653], ["Si", 0.1667, 0.5, 0.1047], ["Si", 0.3333, 0.8333, 0.1047], ["Si", 0.1667, 1.0, 0.1047], ["Si", 0.3333, 0.3333, 0.1047], ["Si", 0.5, 0.6667, 0.1047], ["Si", 0.5, 0.1667, 0.1047], ["Si", 0.6667, 0.5, 0.1047], ["Si", 0.8333, 0.8333, 0.1047], ["Si", 0.6667, 1.0, 0.1047], ["Si", 0.8333, 0.3333, 0.1047], ["Si", 0.0, 0.6667, 0.1047], ["Si", 0.0, 0.1667, 0.1047], ["C", 0.1667, 0.6667, 0.1178], ["C", 0.3333, 0.0, 0.1178], ["C", 0.1667, 0.1667, 0.1178], ["C", 0.3333, 0.5, 0.1178], ["C", 0.5, 0.8333, 0.1178], ["C", 0.5, 0.3333, 0.1178], ["C", 0.6667, 0.6667, 0.1178], ["C", 0.8333, 0.0, 0.1178], ["C", 0.6667, 0.1667, 0.1178], ["C", 0.8333, 0.5, 0.1178], ["C", 0.0, 0.8333, 0.1178], ["C", 0.0, 0.3333, 0.1178], ["Si", 0.1667, 0.6667, 0.1571], ["Si", 0.3333, 0.0, 0.1571], ["Si", 0.1667, 0.1667, 0.1571], ["Si", 0.3333, 0.5, 0.1571], ["Si", 0.5, 0.8333, 0.1571], ["Si", 0.5, 0.3333, 0.1571], ["Si", 0.6667, 0.6667, 0.1571], ["Si", 0.8333, 0.0, 0.1571], ["Si", 0.6667, 0.1667, 0.1571], ["Si", 0.8333, 0.5, 0.1571], ["Si", 0.0, 0.8333, 0.1571], ["Si", 0.0, 0.3333, 0.1571], ["C", 1.0, 0.5, 0.17], ["C", 0.1667, 0.8333, 0.17], ["C", 0.0, 0.0, 0.17], ["C", 0.1667, 0.3333, 0.17], ["C", 0.3333, 0.6667, 0.17], ["C", 0.3333, 0.1667, 0.17], ["C", 0.5, 0.5, 0.17], ["C", 0.6667, 0.8333, 0.17], ["C", 0.5, 1.0, 0.17], ["C", 0.6667, 0.3333, 0.17], ["C", 0.8333, 0.6667, 0.17], ["C", 0.8333, 0.1667, 0.17], ["Si", 1.0, 0.5, 0.2094], ["Si", 0.1667, 0.8333, 0.2094], ["Si", 0.0, 0.0, 0.2094], ["Si", 0.1667, 0.3333, 0.2094], ["Si", 0.3333, 0.6667, 0.2094], ["Si", 0.3333, 0.1667, 0.2094], ["Si", 0.5, 0.5, 0.2094], ["Si", 0.6667, 0.8333, 0.2094], ["Si", 0.5, 1.0, 0.2094], ["Si", 0.6667, 0.3333, 0.2094], ["Si", 0.8333, 0.6667, 0.2094], ["Si", 0.8333, 0.1667, 0.2094], ["C", 0.1667, 0.6667, 0.2225], ["C", 0.3333, 0.0, 0.2225], ["C", 0.1667, 0.1667, 0.2225], ["C", 0.3333, 0.5, 0.2225], ["C", 0.5, 0.8333, 0.2225], ["C", 0.5, 0.3333, 0.2225], ["C", 0.6667, 0.6667, 0.2225], ["C", 0.8333, 0.0, 0.2225], ["C", 0.6667, 0.1667, 0.2225], ["C", 0.8333, 0.5, 0.2225], ["C", 0.0, 0.8333, 0.2225], ["C", 0.0, 0.3333, 0.2225], ["H", 0.1667, 0.6667, 0.2448], ["H", 0.3333, 0.0, 0.2448], ["H", 0.1667, 0.1667, 0.2448], ["H", 0.3333, 0.5, 0.2448], ["H", 0.5, 0.8333, 0.2448], ["H", 0.5, 0.3333, 0.2448], ["H", 0.6667, 0.6667, 0.2448], ["H", 0.8333, 0.0, 0.2448], ["H", 0.6667, 0.1667, 0.2448], ["H", 0.8333, 0.5, 0.2448], ["H", 0.0, 0.8333, 0.2448], ["H", 0.0, 0.3333, 0.2448], ["Si", 0.4235, 0.4692, 0.7517], ["Si", 0.0124, 0.843, 0.8449], ["O", 0.6382, 0.8768, 0.6553], ["O", 0.0081, 0.1551, 0.7164], ["Al", 0.7412, 0.5428, 0.8395], ["Al", 0.5363, 0.3474, 0.6713], ["O", 0.5908, 0.5769, 0.7438], ["O", 0.465, 0.0065, 0.9647], ["O", 0.6883, 0.8642, 0.6026], ["O", 0.324, 0.6778, 0.6031], ["Si", 0.2329, 0.2945, 0.8524], ["O", 0.8159, 0.6692, 0.7057], ["O", 0.7356, 0.5061, 0.9258], ["O", 0.7836, 0.1157, 0.7495], ["O", 0.7264, 0.0587, 0.6982], ["O", 0.1664, 0.4678, 0.9201], ["O", 0.4545, 0.1792, 0.6499], ["O", 0.9392, 0.1214, 0.7907], ["O", 0.7603, 0.018, 0.9205], ["Si", 0.0074, 0.012, 0.6384], ["O", 0.0427, 0.6079, 0.7767], ["O", 0.095, 0.546, 0.827], ["O", 0.4443, 0.9386, 0.6812], ["O", 0.3155, 0.3038, 0.7411], ["Al", 0.2693, 0.0753, 0.887], ["O", 0.8548, 0.443, 0.6971], ["O", 0.006, 0.9858, 0.6049], ["Si", 0.2752, 0.8038, 0.68], ["Si", 0.1575, 0.4895, 0.9525], ["Si", 0.594, 0.2031, 0.8585], ["Si", 0.4554, 0.515, 0.8172], ["O", 0.3686, 0.5993, 0.8263], ["O", 0.4278, 0.1255, 0.8688], ["Si", 0.4031, 0.6936, 0.7207], ["O", 0.0982, 0.1907, 0.8342], ["Al", 0.8028, 0.4062, 0.9415], ["O", 0.9422, 0.9188, 0.8252], ["Al", 0.1561, 0.3052, 0.7337], ["O", 0.68, 0.3296, 0.9679], ["O", 0.6565, 0.7028, 0.9237], ["O", 0.7044, 0.4332, 0.6518], ["O", 0.6283, 0.9424, 0.7955], ["O", 0.4695, 0.8285, 0.9111], ["Si", 0.32, 0.0102, 0.9519], ["Si", 0.6092, 0.9853, 0.6728], ["O", 0.8079, 0.0653, 0.8374], ["O", 0.6221, 0.5907, 0.8245], ["O", 0.7664, 0.8934, 0.7346], ["O", 0.1563, 0.3508, 0.9672], ["Al", 0.6793, 0.7136, 0.7188], ["O", 0.1844, 0.8626, 0.966], ["O", 0.3218, 0.5307, 0.7361], ["O", 0.1754, 0.8208, 0.6036], ["O", 0.1023, 0.8004, 0.8214], ["O", 0.3423, 0.1923, 0.6043], ["Al", 0.9789, 0.7708, 0.6781], ["Al", 0.6823, 0.4984, 0.618], ["O", 0.6672, 0.116, 0.6485], ["Al", 0.609, 0.8329, 0.9283], ["O", 0.2733, 0.6913, 0.7032], ["O", 0.8384, 0.3204, 0.7844], ["O", 0.3269, 0.1524, 0.9669], ["Al", 0.9771, 0.2774, 0.6258], ["Si", 0.8707, 0.4812, 0.7761], ["O", 0.9336, 0.8784, 0.6592], ["O", 0.594, 0.3918, 0.7051], ["O", 0.8199, 0.6803, 0.9663], ["Al", 0.6386, 0.9257, 0.7606], ["O", 0.415, 0.4732, 0.7851], ["Si", 0.3319, 0.2224, 0.6371], ["O", 0.5334, 0.7059, 0.7016], ["Al", 0.5708, 0.1622, 0.6252], ["Al", 0.434, 0.8341, 0.8775], ["O", 0.8288, 0.6476, 0.6039], ["Si", 0.8741, 0.4653, 0.6632], ["Si", 0.9431, 0.0688, 0.8224], ["O", 0.9616, 0.6329, 0.6569], ["O", 0.6025, 0.1309, 0.8288], ["Si", 0.0402, 0.6406, 0.81], ["O", 0.9581, 0.2001, 0.8892], ["O", 0.1723, 0.1181, 0.6483], ["O", 0.5369, 0.5159, 0.9646], ["O", 0.7893, 0.4826, 0.7483], ["O", 0.8514, 0.5445, 0.8077], ["O", 0.5072, 0.0159, 0.6031], ["O", 0.9825, 0.0097, 0.9655], ["Si", 0.8045, 0.1693, 0.9013], ["O", 0.9348, 0.3707, 0.65], ["O", 0.1337, 0.3224, 0.6061], ["Si", 0.2354, 0.579, 0.8455], ["O", 0.2651, 0.7008, 0.8674], ["O", 0.659, 0.326, 0.6033], ["O", 0.6729, 0.8715, 0.9653], ["O", 0.4061, 0.3741, 0.6544], ["O", 0.2958, 0.6365, 0.9652], ["O", 0.0434, 0.5374, 0.6047], ["Si", 0.8369, 0.0608, 0.7208], ["Si", 0.1908, 0.6884, 0.6175], ["O", 0.6717, 0.3752, 0.8549], ["O", 0.0559, 0.3423, 0.7567], ["O", 0.2345, 0.2389, 0.8844], ["O", 0.159, 0.8509, 0.6886], ["O", 0.1203, 0.9499, 0.868], ["O", 0.3795, 0.3635, 0.8355], ["O", 0.2393, 0.7238, 0.6495], ["O", 0.6749, 0.1451, 0.8807], ["O", 0.541, 0.8789, 0.8491], ["O", 0.4759, 0.8181, 0.7445], ["Al", 0.1285, 0.334, 0.8965], ["O", 0.8421, 0.3057, 0.9202], ["Si", 0.759, 0.4932, 0.7154], ["Si", 0.6836, 0.5985, 0.9436], ["Si", 0.64, 0.0006, 0.8271], ["O", 0.8848, 0.6894, 0.8557], ["O", 0.8411, 0.177, 0.9688], ["O", 0.1986, 0.4267, 0.8631], ["Si", 0.9116, 0.2309, 0.7722], ["Al", 0.8427, 0.0329, 0.9537], ["O", 0.5309, 0.4983, 0.6042], ["Al", 0.7287, 0.9968, 0.6274], ["O", 0.8234, 0.1721, 0.6027], ["O", 0.2977, 0.023, 0.9196], ["O", 0.9195, 0.1012, 0.6416], ["O", 0.0051, 0.4932, 0.964]]}, "structure_after_r2scan": {"lattice_angstrom": [[9.228, 5.328, 0.0], [-9.228, 5.328, 0.0], [0.0, 0.0, 48.095]], "sites_fractional": [["Si", 0.0075, 0.506, 0.5699], ["Si", 0.1684, 0.8318, 0.5696], ["Si", 0.0009, 0.9955, 0.5707], ["Si", 0.1616, 0.3302, 0.5721], ["Si", 0.3359, 0.6674, 0.5691], ["Si", 0.334, 0.17, 0.5698], ["Si", 0.5056, 0.5003, 0.5711], ["Si", 0.6707, 0.8359, 0.5695], ["Si", 0.4996, 0.9981, 0.5692], ["Si", 0.666, 0.328, 0.5679], ["Si", 0.8334, 0.6642, 0.5705], ["Si", 0.8318, 0.1652, 0.5682], ["C", 0.17, 0.6682, 0.5554], ["C", 0.3331, 0.0015, 0.5574], ["C", 0.1657, 0.166, 0.5579], ["C", 0.3338, 0.4967, 0.559], ["C", 0.5016, 0.833, 0.5565], ["C", 0.5011, 0.3326, 0.5563], ["C", 0.6686, 0.6676, 0.5569], ["C", 0.8383, 0.0018, 0.5564], ["C", 0.6659, 0.1637, 0.5556], ["C", 0.8352, 0.4977, 0.5573], ["C", 0.0007, 0.8306, 0.5574], ["C", 0.9999, 0.3349, 0.5573], ["Si", 0.167, 0.6669, 0.517], ["Si", 0.333, 0.0002, 0.5177], ["Si", 0.1661, 0.1666, 0.518], ["Si", 0.3334, 0.4989, 0.5184], ["Si", 0.5001, 0.8331, 0.5174], ["Si", 0.4999, 0.3333, 0.5173], ["Si", 0.6668, 0.6668, 0.5178], ["Si", 0.8347, 0.0003, 0.5174], ["Si", 0.6664, 0.1661, 0.5168], ["Si", 0.8339, 0.4996, 0.5176], ["Si", 0.9997, 0.8326, 0.5178], ["Si", 0.0002, 0.3339, 0.5177], ["C", 0.1667, 0.5, 0.5045], ["C", 0.3333, 0.8333, 0.5045], ["C", 0.1667, 1.0, 0.5045], ["C", 0.3333, 0.3333, 0.5045], ["C", 0.5, 0.6667, 0.5045], ["C", 0.5, 0.1667, 0.5045], ["C", 0.6667, 0.5, 0.5045], ["C", 0.8333, 0.8333, 0.5045], ["C", 0.6667, 1.0, 0.5045], ["C", 0.8333, 0.3333, 0.5045], ["C", 0.0, 0.6667, 0.5045], ["C", 0.0, 0.1667, 0.5045], ["Si", 0.1667, 0.5, 0.4651], ["Si", 0.3333, 0.8333, 0.4651], ["Si", 0.1667, 1.0, 0.4651], ["Si", 0.3333, 0.3333, 0.4651], ["Si", 0.5, 0.6667, 0.4651], ["Si", 0.5, 0.1667, 0.4651], ["Si", 0.6667, 0.5, 0.4651], ["Si", 0.8333, 0.8333, 0.4651], ["Si", 0.6667, 1.0, 0.4651], ["Si", 0.8333, 0.3333, 0.4651], ["Si", 0.0, 0.6667, 0.4651], ["Si", 0.0, 0.1667, 0.4651], ["C", 0.1667, 0.6667, 0.452], ["C", 0.3333, 0.0, 0.452], ["C", 0.1667, 0.1667, 0.452], ["C", 0.3333, 0.5, 0.452], ["C", 0.5, 0.8333, 0.452], ["C", 0.5, 0.3333, 0.452], ["C", 0.6667, 0.6667, 0.452], ["C", 0.8333, 0.0, 0.452], ["C", 0.6667, 0.1667, 0.452], ["C", 0.8333, 0.5, 0.452], ["C", 0.0, 0.8333, 0.452], ["C", 0.0, 0.3333, 0.452], ["Si", 0.1667, 0.6667, 0.4127], ["Si", 0.3333, 0.0, 0.4127], ["Si", 0.1667, 0.1667, 0.4127], ["Si", 0.3333, 0.5, 0.4127], ["Si", 0.5, 0.8333, 0.4127], ["Si", 0.5, 0.3333, 0.4127], ["Si", 0.6667, 0.6667, 0.4127], ["Si", 0.8333, 0.0, 0.4127], ["Si", 0.6667, 0.1667, 0.4127], ["Si", 0.8333, 0.5, 0.4127], ["Si", 0.0, 0.8333, 0.4127], ["Si", 0.0, 0.3333, 0.4127], ["C", 1.0, 0.5, 0.3998], ["C", 0.1667, 0.8333, 0.3998], ["C", 0.0, 0.0, 0.3998], ["C", 0.1667, 0.3333, 0.3998], ["C", 0.3333, 0.6667, 0.3998], ["C", 0.3333, 0.1667, 0.3998], ["C", 0.5, 0.5, 0.3998], ["C", 0.6667, 0.8333, 0.3998], ["C", 0.5, 1.0, 0.3998], ["C", 0.6667, 0.3333, 0.3998], ["C", 0.8333, 0.6667, 0.3998], ["C", 0.8333, 0.1667, 0.3998], ["Si", 1.0, 0.5, 0.3604], ["Si", 0.1667, 0.8333, 0.3604], ["Si", 0.0, 0.0, 0.3604], ["Si", 0.1667, 0.3333, 0.3604], ["Si", 0.3333, 0.6667, 0.3604], ["Si", 0.3333, 0.1667, 0.3604], ["Si", 0.5, 0.5, 0.3604], ["Si", 0.6667, 0.8333, 0.3604], ["Si", 0.5, 1.0, 0.3604], ["Si", 0.6667, 0.3333, 0.3604], ["Si", 0.8333, 0.6667, 0.3604], ["Si", 0.8333, 0.1667, 0.3604], ["C", 0.1667, 0.6667, 0.3473], ["C", 0.3333, 0.0, 0.3473], ["C", 0.1667, 0.1667, 0.3473], ["C", 0.3333, 0.5, 0.3473], ["C", 0.5, 0.8333, 0.3473], ["C", 0.5, 0.3333, 0.3473], ["C", 0.6667, 0.6667, 0.3473], ["C", 0.8333, 0.0, 0.3473], ["C", 0.6667, 0.1667, 0.3473], ["C", 0.8333, 0.5, 0.3473], ["C", 0.0, 0.8333, 0.3473], ["C", 0.0, 0.3333, 0.3473], ["H", 0.1667, 0.6667, 0.325], ["H", 0.3333, 0.0, 0.325], ["H", 0.1667, 0.1667, 0.325], ["H", 0.3333, 0.5, 0.325], ["H", 0.5, 0.8333, 0.325], ["H", 0.5, 0.3333, 0.325], ["H", 0.6667, 0.6667, 0.325], ["H", 0.8333, 0.0, 0.325], ["H", 0.6667, 0.1667, 0.325], ["H", 0.8333, 0.5, 0.325], ["H", 0.0, 0.8333, 0.325], ["H", 0.0, 0.3333, 0.325], ["Si", 0.9975, 0.4989, 0.0001], ["Si", 0.1669, 0.8368, 0.9999], ["Si", 0.9982, 0.0011, 0.9994], ["Si", 0.1648, 0.3329, 0.0012], ["Si", 0.327, 0.6613, 0.9991], ["Si", 0.3322, 0.1659, 0.0004], ["Si", 0.5066, 0.5013, 0.9985], ["Si", 0.664, 0.8366, 0.0002], ["Si", 0.4936, 0.0012, 0.999], ["Si", 0.6667, 0.3305, 0.0005], ["Si", 0.8314, 0.6707, 0.9999], ["Si", 0.832, 0.1693, 0.0019], ["C", 0.1639, 0.6667, 0.0122], ["C", 0.3313, 0.0005, 0.0142], ["C", 0.1654, 0.1669, 0.0127], ["C", 0.3364, 0.4998, 0.0122], ["C", 0.494, 0.8319, 0.0111], ["C", 0.4999, 0.3334, 0.0125], ["C", 0.6655, 0.6702, 0.013], ["C", 0.8314, 1.0, 0.0138], ["C", 0.6623, 0.1631, 0.0136], ["C", 0.8333, 0.5025, 0.0125], ["C", 0.9996, 0.8348, 0.0124], ["C", 0.9996, 0.336, 0.0141], ["Si", 0.1659, 0.6666, 0.052], ["Si", 0.3333, 0.0002, 0.0527], ["Si", 0.1663, 0.1664, 0.0522], ["Si", 0.3347, 0.5001, 0.0519], ["Si", 0.4986, 0.8329, 0.0517], ["Si", 0.4997, 0.3332, 0.052], ["Si", 0.6662, 0.6674, 0.0522], ["Si", 0.8329, 0.9994, 0.0525], ["Si", 0.665, 0.1652, 0.0525], ["Si", 0.8339, 0.5006, 0.0521], ["Si", 0.9999, 0.8337, 0.052], ["Si", 0.9999, 0.3341, 0.0528], ["C", 0.1667, 0.5, 0.0653], ["C", 0.3333, 0.8333, 0.0653], ["C", 0.1667, 1.0, 0.0653], ["C", 0.3333, 0.3333, 0.0653], ["C", 0.5, 0.6667, 0.0653], ["C", 0.5, 0.1667, 0.0653], ["C", 0.6667, 0.5, 0.0653], ["C", 0.8333, 0.8333, 0.0653], ["C", 0.6667, 1.0, 0.0653], ["C", 0.8333, 0.3333, 0.0653], ["C", 0.0, 0.6667, 0.0653], ["C", 0.0, 0.1667, 0.0653], ["Si", 0.1667, 0.5, 0.1047], ["Si", 0.3333, 0.8333, 0.1047], ["Si", 0.1667, 1.0, 0.1047], ["Si", 0.3333, 0.3333, 0.1047], ["Si", 0.5, 0.6667, 0.1047], ["Si", 0.5, 0.1667, 0.1047], ["Si", 0.6667, 0.5, 0.1047], ["Si", 0.8333, 0.8333, 0.1047], ["Si", 0.6667, 1.0, 0.1047], ["Si", 0.8333, 0.3333, 0.1047], ["Si", 0.0, 0.6667, 0.1047], ["Si", 0.0, 0.1667, 0.1047], ["C", 0.1667, 0.6667, 0.1178], ["C", 0.3333, 0.0, 0.1178], ["C", 0.1667, 0.1667, 0.1178], ["C", 0.3333, 0.5, 0.1178], ["C", 0.5, 0.8333, 0.1178], ["C", 0.5, 0.3333, 0.1178], ["C", 0.6667, 0.6667, 0.1178], ["C", 0.8333, 0.0, 0.1178], ["C", 0.6667, 0.1667, 0.1178], ["C", 0.8333, 0.5, 0.1178], ["C", 0.0, 0.8333, 0.1178], ["C", 0.0, 0.3333, 0.1178], ["Si", 0.1667, 0.6667, 0.1571], ["Si", 0.3333, 0.0, 0.1571], ["Si", 0.1667, 0.1667, 0.1571], ["Si", 0.3333, 0.5, 0.1571], ["Si", 0.5, 0.8333, 0.1571], ["Si", 0.5, 0.3333, 0.1571], ["Si", 0.6667, 0.6667, 0.1571], ["Si", 0.8333, 0.0, 0.1571], ["Si", 0.6667, 0.1667, 0.1571], ["Si", 0.8333, 0.5, 0.1571], ["Si", 0.0, 0.8333, 0.1571], ["Si", 0.0, 0.3333, 0.1571], ["C", 1.0, 0.5, 0.17], ["C", 0.1667, 0.8333, 0.17], ["C", 0.0, 0.0, 0.17], ["C", 0.1667, 0.3333, 0.17], ["C", 0.3333, 0.6667, 0.17], ["C", 0.3333, 0.1667, 0.17], ["C", 0.5, 0.5, 0.17], ["C", 0.6667, 0.8333, 0.17], ["C", 0.5, 1.0, 0.17], ["C", 0.6667, 0.3333, 0.17], ["C", 0.8333, 0.6667, 0.17], ["C", 0.8333, 0.1667, 0.17], ["Si", 1.0, 0.5, 0.2094], ["Si", 0.1667, 0.8333, 0.2094], ["Si", 0.0, 0.0, 0.2094], ["Si", 0.1667, 0.3333, 0.2094], ["Si", 0.3333, 0.6667, 0.2094], ["Si", 0.3333, 0.1667, 0.2094], ["Si", 0.5, 0.5, 0.2094], ["Si", 0.6667, 0.8333, 0.2094], ["Si", 0.5, 1.0, 0.2094], ["Si", 0.6667, 0.3333, 0.2094], ["Si", 0.8333, 0.6667, 0.2094], ["Si", 0.8333, 0.1667, 0.2094], ["C", 0.1667, 0.6667, 0.2225], ["C", 0.3333, 0.0, 0.2225], ["C", 0.1667, 0.1667, 0.2225], ["C", 0.3333, 0.5, 0.2225], ["C", 0.5, 0.8333, 0.2225], ["C", 0.5, 0.3333, 0.2225], ["C", 0.6667, 0.6667, 0.2225], ["C", 0.8333, 0.0, 0.2225], ["C", 0.6667, 0.1667, 0.2225], ["C", 0.8333, 0.5, 0.2225], ["C", 0.0, 0.8333, 0.2225], ["C", 0.0, 0.3333, 0.2225], ["H", 0.1667, 0.6667, 0.2448], ["H", 0.3333, 0.0, 0.2448], ["H", 0.1667, 0.1667, 0.2448], ["H", 0.3333, 0.5, 0.2448], ["H", 0.5, 0.8333, 0.2448], ["H", 0.5, 0.3333, 0.2448], ["H", 0.6667, 0.6667, 0.2448], ["H", 0.8333, 0.0, 0.2448], ["H", 0.6667, 0.1667, 0.2448], ["H", 0.8333, 0.5, 0.2448], ["H", 0.0, 0.8333, 0.2448], ["H", 0.0, 0.3333, 0.2448], ["Si", 0.4143, 0.4388, 0.7505], ["Si", 0.0232, 0.8195, 0.8428], ["O", 0.6327, 0.8635, 0.6547], ["O", 0.9984, 0.1217, 0.7146], ["Al", 0.7469, 0.5182, 0.8374], ["Al", 0.5327, 0.3295, 0.6712], ["O", 0.5822, 0.5478, 0.7429], ["O", 0.466, 0.0006, 0.9648], ["O", 0.6855, 0.8559, 0.6023], ["O", 0.3235, 0.6749, 0.6029], ["Si", 0.2338, 0.2686, 0.8523], ["O", 0.8095, 0.6461, 0.7054], ["O", 0.7382, 0.4986, 0.9259], ["O", 0.7786, 0.0839, 0.7493], ["O", 0.7153, 0.0363, 0.6985], ["O", 0.1709, 0.4563, 0.9199], ["O", 0.4512, 0.164, 0.6494], ["O", 0.9407, 0.0972, 0.7901], ["O", 0.7635, 0.0085, 0.9208], ["Si", 0.004, 0.9999, 0.6382], ["O", 0.0479, 0.5784, 0.7752], ["O", 0.1021, 0.5176, 0.8255], ["O", 0.4372, 0.9204, 0.6815], ["O", 0.3091, 0.2742, 0.739], ["Al", 0.2761, 0.0539, 0.886], ["O", 0.8565, 0.4274, 0.6963], ["O", 0.0042, 0.9783, 0.6047], ["Si", 0.2689, 0.7844, 0.6802], ["Si", 0.1592, 0.483, 0.9521], ["Si", 0.6009, 0.1796, 0.8572], ["Si", 0.4543, 0.4813, 0.8157], ["O", 0.3748, 0.5719, 0.8255], ["O", 0.4346, 0.1025, 0.8677], ["Si", 0.3955, 0.6649, 0.7197], ["O", 0.0968, 0.1698, 0.8341], ["Al", 0.8059, 0.3979, 0.9415], ["O", 0.9591, 0.8984, 0.8223], ["Al", 0.1478, 0.2699, 0.7316], ["O", 0.6828, 0.3252, 0.9678], ["O", 0.6571, 0.6932, 0.9235], ["O", 0.7009, 0.4203, 0.6518], ["O", 0.627, 0.9113, 0.7949], ["O", 0.4719, 0.8164, 0.9107], ["Si", 0.3211, 0.0033, 0.952], ["Si", 0.6014, 0.9695, 0.6724], ["O", 0.8076, 0.0258, 0.8369], ["O", 0.623, 0.5554, 0.8212], ["O", 0.7574, 0.8635, 0.7331], ["O", 0.1573, 0.3453, 0.9672], ["Al", 0.6693, 0.6839, 0.7179], ["O", 0.1841, 0.8574, 0.966], ["O", 0.314, 0.5015, 0.7348], ["O", 0.1744, 0.8158, 0.6038], ["O", 0.1116, 0.7726, 0.8198], ["O", 0.3393, 0.1848, 0.6042], ["Al", 0.9754, 0.7564, 0.6777], ["Al", 0.6796, 0.4919, 0.618], ["O", 0.6626, 0.1038, 0.649], ["Al", 0.6113, 0.824, 0.9287], ["O", 0.268, 0.6684, 0.7025], ["O", 0.8375, 0.2933, 0.7828], ["O", 0.327, 0.1462, 0.9665], ["Al", 0.9749, 0.2651, 0.6253], ["Si", 0.8748, 0.4557, 0.7748], ["O", 0.9313, 0.8665, 0.6593], ["O", 0.5928, 0.3664, 0.7049], ["O", 0.8208, 0.6759, 0.9663], ["Al", 0.6322, 0.895, 0.76], ["O", 0.4044, 0.4368, 0.7839], ["Si", 0.3287, 0.2085, 0.637], ["O", 0.5241, 0.6748, 0.7004], ["Al", 0.5729, 0.1552, 0.6248], ["Al", 0.4336, 0.8105, 0.8771], ["O", 0.8257, 0.6415, 0.604], ["Si", 0.8713, 0.4524, 0.6624], ["Si", 0.9474, 0.0423, 0.8215], ["O", 0.956, 0.6198, 0.6561], ["O", 0.611, 0.1058, 0.8277], ["Si", 0.0472, 0.6121, 0.8086], ["O", 0.9647, 0.19, 0.8899], ["O", 0.1694, 0.1036, 0.6484], ["O", 0.5383, 0.5107, 0.9647], ["O", 0.7911, 0.4612, 0.7477], ["O", 0.8588, 0.5187, 0.8065], ["O", 0.5088, 0.0097, 0.6029], ["O", 0.9841, 0.0063, 0.9657], ["Si", 0.8096, 0.1582, 0.9015], ["O", 0.9324, 0.3583, 0.6493], ["O", 0.1313, 0.3141, 0.6058], ["Si", 0.2421, 0.5536, 0.8445], ["O", 0.2677, 0.6748, 0.8663], ["O", 0.6573, 0.3197, 0.6034], ["O", 0.6731, 0.8648, 0.9654], ["O", 0.4027, 0.3583, 0.6549], ["O", 0.2956, 0.631, 0.965], ["O", 0.0418, 0.532, 0.6044], ["Si", 0.8275, 0.031, 0.7197], ["Si", 0.1881, 0.6814, 0.6171], ["O", 0.6777, 0.3514, 0.853], ["O", 0.05, 0.3096, 0.7545], ["O", 0.2367, 0.2141, 0.8841], ["O", 0.1521, 0.8298, 0.6896], ["O", 0.1318, 0.9275, 0.8657], ["O", 0.3784, 0.3326, 0.8347], ["O", 0.2318, 0.7095, 0.6495], ["O", 0.6845, 0.1258, 0.8791], ["O", 0.5384, 0.8521, 0.8485], ["O", 0.4701, 0.7871, 0.744], ["Al", 0.1367, 0.3195, 0.8971], ["O", 0.8377, 0.2951, 0.9192], ["Si", 0.7577, 0.4719, 0.7148], ["Si", 0.6854, 0.5907, 0.9438], ["Si", 0.6416, 0.9708, 0.8265], ["O", 0.8905, 0.6677, 0.8531], ["O", 0.8399, 0.1715, 0.9686], ["O", 0.2061, 0.4047, 0.863], ["Si", 0.9087, 0.2013, 0.7711], ["Al", 0.8426, 0.0267, 0.9543], ["O", 0.529, 0.4925, 0.6043], ["Al", 0.7248, 0.9864, 0.6271], ["O", 0.82, 0.1636, 0.6029], ["O", 0.301, 0.0101, 0.9194], ["O", 0.9162, 0.0892, 0.6416], ["O", 0.0058, 0.4868, 0.9633]]}, "definitions": "The barrier for holes is the channel's valence edge less the insulator's, and that for electrons is the insulator's conduction edge less the channel's. By our own rule, the glass's valence edge passes over one filled level for every 20 anions, which in oxides usually puts it 0.2 to 0.7 eV under the highest, and with nitrogen can put it further. Its conduction edge passes over up to as many empty levels that are spread over fewer than ten atoms.", "run_times": ["r²SCAN and HSE06 on the channel's crystal (8 atoms): 8 s on 16 vCPUs (Intel Xeon).", "melt, quench and vibrations of the glass with PET-MAD, 6 runs (112 atoms): 2,626 to 3,510 s each on 4 vCPUs (AMD EPYC).", "r²SCAN relaxation of the glass in the DFT code, 6 runs (112 atoms): 91 to 248 s each on 16 vCPUs (AMD EPYC, Intel Xeon).", "levels of the glass in the DFT code, once with HSE06 and twice with dielectric-dependent PBE0, 6 runs (112 atoms): 170 to 353 s each on 16 vCPUs (AMD EPYC, Intel Xeon).", "melt and quench of the insulator on the channel with PET-MAD, 10 runs (292 atoms): 767 to 2,076 s each on 16 vCPUs (AMD EPYC, Intel Xeon).", "r²SCAN relaxation of the stack in the DFT code, 10 runs (388 atoms): 152 to 309 s each on 16 vCPUs (AMD EPYC)."]}